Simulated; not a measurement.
{"formula": "KCrF3", "space_group": "P4/mmm", "property": "magnetocrystalline anisotropy and orbital moments", "method": {"name": "r²SCAN with spin–orbit coupling, in the projected form, by second variation", "program": "dft", "known_error": "Our tests hardly cover such a crystal, and so don't give its error. r²SCAN has no unique form for spins that can tilt. On 60 random magnets with small cells, in the DFT code but with older PAW data and coarser k-meshes, the spin–orbit part in its multicollinear form, which we trust less, differed from the projected form's by a median of 21%, and had the other sign for 6. In the projected form, second variation came within 10% of self-consistent runs for 56 of the 58 of those that had both."}, "notes": ["Spin–orbit coupling is added to the collinear state by second variation. In r²SCAN the spin moments within atomic spheres are Cr ±3.10 μB. This calculation leaves out the U, so its moments and gap differ from the ground state's. Without spin–orbit coupling, and on a rough k-mesh, the gap is about 1.1 eV.", "None of the insulators with first-row d³ or high-spin d⁵ ions that we set against measurement had a measured anisotropy over 0.3 meV per magnetic atom. Where the calculated one was larger, PBE and r²SCAN have differed by as much as a factor of two or three.", "The anisotropy is for 0 K, and includes the dipolar energy. We haven't tested the orbital moments against measurements.", "The remaining notes are on the crystal's structure and ground state.", "A measured crystal that otherwise matches it is reported with a distortion to a lower symmetry, which the calculated one lacks.", "In our tests on five chlorides and bromides, the gap in r²SCAN with a U was up to 1.5 eV too narrow. We have tested no fluoride, whose gap may be several eV too narrow.", "r²SCAN+U can choose the wrong magnetic order, or give one to a crystal that really has none."], "caution": "Some of these results are doubtful; see the notes after them.", "values": {"anisotropy_constant_MJ_per_m3": 1.02, "anisotropy_energy_meV_per_magnetic_atom": 0.46, "easy_axis": "c", "direction_is_clear_of_the_known_error": null, "orbital_moments_μB": {"spins along c": {"Cr": -0.034}, "spins along a": {"Cr": -0.01}}}, "structure": {"cell": {"a": 3.988, "c": 4.566}, "sites": [["K", "1a", 0, 0, 0], ["Cr", "1d", 0.5, 0.5, 0.5], ["F", "1c", 0.5, 0.5, 0], ["F", "2e", 0, 0.5, 0.5]], "relaxed_in": "r²SCAN+U (U = 1 eV on Cr)", "starting_structure": "a calculated one from the Materials Project"}, "ground_state": {"method": "r²SCAN+U", "program": "dft", "energy_above_hull_meV_per_atom": 76, "magnetic_order": "antiferromagnetic"}, "notes_on_the_results": {"notes": ["In the calculated order, spins are opposed in all of the Cr–Cr pairs at 3.99 Å and in all at 4.57 Å. The real crystal's pattern can be another.", "These values may be far off, even in sign, since it is an insulator whose Cr has 4 of one spin's d orbitals, and none of the other's, over 80% full.", "The easy axis comes out as c. Spins at right angles to it, along a, cost 0.46 meV per magnetic atom more, so K = 1.02 MJ/m³.", "In meV per magnetic atom, the energy along a less that along c is made of +0.45 from spin–orbit coupling in second variation and +0.01 from the dipolar fields between the atoms (without a sample's shape). Half the change in each element's spin–orbit energy is K +0.00, Cr +0.47, F −0.02. That splits what two elements cause together equally between them, and would add up to the first part if second order were exact.", "Orbital moments are means over a site's atoms, projected on orthogonalised (Löwdin) atomic orbitals, in second variation, and positive where parallel to the atom's spin.", "The dipolar part is summed over the spin density of the run without spin–orbit coupling. It leaves out each atom's field on itself, taking an atom to be all the points that lie nearest to it. With touching spheres as the atoms, it would be +0.03 meV per magnetic atom, in place of +0.01.", "In its projected form, r²SCAN sees the spin density only along the direction that is being tested, so a tilt of the spins away from that direction has no exchange field.", "The finest k-mesh has 600 points, with a smearing of 0.05 eV. The directions are compared by their free energies at that smearing. The PAW data and the cutoff, of 627 eV, are the defaults of the DFT code.", "The remaining notes are on the crystal's structure and ground state.", "Another structure of this formula, a measured one (COD 4124106) in space group C2/m, lies 33 meV per atom below the crystal.", "The lowest calculated mixture of competing phases rests on the fitted energy of Cr, with which that metal's compounds are usually off by 0.1 eV for each of its atoms, and seldom by over 0.3. Alloys and other metal-rich compounds of Cr are left out in r²SCAN+U, and one of them might lower the mixture.", "In rougher runs, whose k-points may differ, another magnetic order lies only 1.5 meV per Cr above the one that is given, and has a gap in r²SCAN+U that is about 0.4 eV narrower."]}, "run_times": {"this_property": ["r²SCAN single point (10 atoms, 75 k-points, spin-polarised): 9 s on 4 vCPUs (Intel Xeon).", "NumPy and SciPy, dipolar sum over the spin density: 5 s on 4 vCPUs (Intel Xeon).", "r²SCAN single point with force-theorem magnetic anisotropy, continued from the converged state (10 atoms, 75 k-points, 600-point k-mesh for the non-self-consistent bands, spin-polarised): 67 s on 4 vCPUs (Intel Xeon).", "Together these used 5.4 vCPU-minutes."]}}